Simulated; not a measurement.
{"formula": "Sr2MgGe2O7", "space_group": "P-42_1m", "property": "core-level shift in X-ray photoemission", "of": {"line": "Sr 3d", "reference": "strontium, in space group 225"}, "method": {"name": "r²SCAN without spin–orbit coupling, with a core electron taken out of one atom in a supercell of 48 atoms, and the valence electrons relaxed (ΔSCF). Our own script subtracts the reference crystal's result", "program": "VASP 6.6.1, with our DFT code and pydefect 0.10.1 for a charged supercell's images", "known_error": "In our tests on 16 lines of oxides with a gap, 11 shifts were 0.4 to 1.5 eV above the measured ones, by 1.1 on average, and the others, which were Ti's and those of the narrow-gap Bi₂O₂Se, were up to 0.8 below them."}, "notes": ["The hole leaves the supercell charged. The screening part includes a correction of +0.80 eV for its periodic images, with the electrons' permittivity of 2.9 to 3.0 that our DFT code gives in r²SCAN.", "Counted from the valence band's top, as the known error's measurements of such crystals are too, a shift tells as much of that top as of the atom's charge. Counted from the Fermi level, as most spectra are, the line would lie higher by up to that top's real distance from the conduction band. The top is r²SCAN's, whose error differs between kinds of state, so a small shift between two crystals with unlike tops may be the functional's.", "A positive shift is a higher binding energy than the reference's. The initial-state part is from the level's depth in the ground state, and the screening part is positive where the hole is screened less well than in the reference. Satellites, vibrations and surfaces are left out.", "The level's depth is from the crystal's own cell, and the screening part from two runs of the supercell with the same settings, with the hole and without. There the hole's atom is a species of its own, and the others may have softer PAW files.", "The reference was calculated at its measured structure.", "The remaining notes are on the crystal's structure and ground state.", "The gap in r²SCAN is typically 20 to 30% too narrow, by our tests."], "structure": {"cell": {"a": 8.175, "c": 5.318}, "sites": [["Sr", "4e", 0.1652, 0.6652, 0.4917], ["Mg", "2a", 0, 0, 0], ["Ge", "4e", 0.3572, 0.8572, 0.0505], ["O", "2c", 0, 0.5, 0.817], ["O", "4e", 0.3615, 0.8615, 0.7261], ["O", "8f", 0.0816, 0.1783, 0.7949]], "relaxed_in": "r²SCAN", "starting_structure": "a calculated one from the Materials Project"}, "values": {"binding_energy_from_the_valence_band_top_eV": 131.09, "binding_energy_shift_eV": -3.11, "initial_state_part_eV": -5.25, "screening_part_eV": 2.14, "counted_from": "the valence band's top", "reference_counted_from": "the Fermi level"}, "ground_state": {"method": "r²SCAN", "program": "our DFT code", "energy_above_hull_meV_per_atom": 0, "magnetic_order": "none"}, "run_times": {"this_property": ["Our DFT code, r²SCAN DFPT permittivity and Born charges with their ground state (24 atoms, 24 k-points, further k-points of its own for the field's response): 29 s on 16 vCPUs (AMD EPYC).", "pydefect, image-charge correction: 2 s on 4 vCPUs (AMD EPYC).", "Its runs, timed or not, include those on its reference."]}}